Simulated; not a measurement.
{"formula": "HgBeS2", "space_group": "Pna2_1", "property": "point defect", "of": {"defect": "Cl on S's site", "site": ["S", "4a", 0.1122, 0.1553, 0.5956]}, "method": {"name": "r²SCAN supercell at one k-point, searched from several starting structures in PBEsol, corrected for its size, and set against HSE06's band edges", "program": "VASP 6.6.1, with our DFT code for the band edges and the permittivity, and pydefect 0.10.1 for the correction"}, "notes": ["The remaining notes are on the crystal's structure and ground state.", "The gap in r²SCAN is typically 20 to 30% too narrow, by our tests."], "caution": "Some of these results are doubtful; see the notes after them.", "structure": {"cell": {"a": 6.446, "b": 7.65, "c": 6.249}, "sites": [["Hg", "4a", 0.0867, 0.1249, 0], ["Be", "4a", 0.0701, 0.6254, 0.0065], ["S", "4a", 0.0507, 0.5936, 0.6683], ["S", "4a", 0.1122, 0.1553, 0.5956]], "relaxed_in": "r²SCAN", "starting_structure": "a calculated one from the Alexandria database"}, "values": {"host_band_gap_eV": 2.58, "stable_charges": [1, -1], "further_charges_may_be_stable": true, "transition_levels": [{"charges": "+1/-1", "above_valence_band_eV": 2.36, "below_conduction_band_eV": 0.22}], "formation_energy_with_fermi_level_at_valence_band_top_eV": {"+1": -0.83, "-1": 3.89, "-2": 6.96, "-3": 9.96}, "formation_energy_with_fermi_level_in_mid_gap_eV": 0.45, "growth_for_these_energies": {"favours_the_defect": "most", "chemical_potentials_from_elements_at_0_K_eV": {"Cl": -1.49, "S": -0.48}, "in_equilibrium_with": ["the phases into which the crystal would decompose, in its place", "elemental Hg", "solid BeS from the Materials Project", "solid HgS from the Materials Project", "solid BeCl₂ from the Materials Project"]}}, "ground_state": {"method": "r²SCAN", "program": "our DFT code", "energy_above_hull_meV_per_atom": 44, "magnetic_order": "none"}, "notes_on_the_results": {"notes": ["Charges from +1 to −3 were calculated, in a supercell of 64 atoms whose images lie 11.8 Å apart. There, at one mean-value k-point, away from Γ, VASP relaxed 20 defect structures with PBEsol, and then, with r²SCAN, the best at each charge that the defect held. A relaxation stops, often at its first step in the second functional, once it is predicted to gain under 4 meV more in the first or 8 meV in the second, and that gain is counted. One that runs out of steps may have up to 50 meV left. The size correction (after Kumagai and Oba) uses a static permittivity of 12.7 to 13.5 by axis. Of two sites it is on the one that is lowest at a charge of +1, by 0.01 eV in PBEsol. Its other charges were started only there, and on another site its levels may differ.", "Aligned by the mean electrostatic potential, HSE06's valence-band top lies 0.40 eV below r²SCAN's, and its conduction-band bottom 0.19 eV above r²SCAN's, whose gap is 1.99 eV with the supercell's settings. These values leave out spin–orbit coupling, which hardly changes the ground state's gap. Unless it is said below, a deep level stays put while those edges move, so its depth changes by that edge's shift.", "The level (+1/−1) takes more than one electron at once, but there the charge 0 lies 0.00 eV higher with its electron self-trapped (and its self-interaction taken out), so near that a negative U isn't shown.", "At a charge of +1, it has 2 Be at 2.18 Å, where S had 2 Be at 2.13 Å and 2 Hg at 2.56 Å (of which 2 Hg are now 3.02 to 3.14 Å away). At a charge of −1, it has 2 Be at 2.06 to 2.09 Å, where S had 2 Be at 2.13 Å and 2 Hg at 2.56 Å (of which 2 Hg are now 3.01 Å away), and lies 0.9 Å off the site.", "These energies put the crystal 44 meV per atom above its competing phases of other formulas, so it is taken as level with them, which narrows the chemical potentials' range or fixes them.", "The following capture's numbers are only for information, and aren't settled, since one of its two states is never stable. At a charge of 0 the defect can capture a hole from the valence-band top, which frees 2.36 eV. The atoms then move, by 6.2 amu^½ Å in mass-weighted distance, and give 0.74 eV to phonons, so the emission peaks at 1.62 eV. Of that relaxation, 0.13 eV is the correction for the cell's size, mostly for the ions' polarisation beyond it. The motion and its forces are only those within the cell. By the forces that set off that motion, the phonons' mean energy is 32 meV, and so the Huang–Rhys factor is 23. That makes the band 0.36 eV wide at half its height in the cold, and 0.49 eV at 300 K. The two states' parabolas cross 0.88 eV up, which is the classical barrier to capture without light. Any error in HSE06's gap passes into these energies. This capture is at the level (+1/0), 2.36 eV above the valence-band top and 0.21 eV below the conduction-band bottom. That isn't among the levels above, since the state at a charge of 0 misses being stable by 0.00 eV where it comes nearest. In that state the electron traps itself. 43% of its orbital is on one Hg, with 39% in all on three S and 6% on one Cl nearby. The Hg's 3 bonds to S, of 2.47 to 2.52 Å, lengthen by 0.21 Å. The Hg moves 0.39 Å relative to those neighbours.", "With the Fermi level at the valence-band top, the formation energy is 1.53 eV at a charge of 0. By these runs that charge is never stable.", "Cl₂ is taken as no richer than at 1000 K and 1 bar, and all else is at 0 K. With the Fermi level less than 0.83 eV above the valence-band top its energy is below zero, so it would form until it had pushed the Fermi level back.", "Only the nearest neighbours are listed, so longer bonds may be left out. HSE06 often makes so wide a gap too narrow, by a few tenths of an eV or, in the widest, by over 2 eV, so levels may lie further from one edge or both than is given, and one just inside the true gap may be missed. The edges' error also passes into the formation energies of charged states, and of those with a shallow or localised carrier."], "on_the_method": {"known_error": "Twenty donors' levels were 0.15 eV from measured ones on average, but the seven deeper than 0.1 eV were 0.4 off and the worst 1.4; formation energies were 0.5 eV off for Schottky and Frenkel pairs, nearly all in halides, and a like calculation of neutral oxygen vacancies was 0.8 eV off."}}, "run_times": {"this_property": ["Our DFT code, r²SCAN single point (16 atoms, 36 k-points): 13 s on 4 vCPUs (AMD EPYC).", "Our DFT code, HSE06 single point (16 atoms, 36 k-points): 59 s on 16 vCPUs (AMD EPYC).", "Our DFT code, r²SCAN single point with band energies (16 atoms, 64 k-points, bands at 4 k-points): 16 s on 4 vCPUs (AMD EPYC).", "Our DFT code, r²SCAN DFPT Γ-point phonons, permittivity and Born charges with their ground state (16 atoms, 54 k-points, further k-points of its own for the field's response): 54 s on 16 vCPUs (AMD EPYC).", "pydefect, finite-size charge corrections, 27 runs: 1 to 4 s each on 4 vCPUs, summing to 58 s.", "Its runs, timed or not, include those on the perfect crystal, and any on an element, but not those behind its hull of competing phases."]}}